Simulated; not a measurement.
{"formula": "RbCa2ReN4", "space_group": "Pmn2_1", "property": "orbital make-up of the electronic states", "method": {"name": "r²SCAN, with Löwdin's projections of the states", "program": "our DFT code", "known_error": "In our tests on 61 crystals, our DFT code and VASP agreed within 0.05 eV on a centre and 1 point on a share nine times in ten, but another choice of orbitals often changes a share by 10 to 60% of itself, and typically moves a centre by 0.1 eV, or by 0.3 for an early metal's d and 0.7 for a metal's p."}, "notes": ["Our DFT code projects the states on free atoms' orbitals, made orthogonal by Löwdin's method, and our own script averages over energy, so counts and shares are approximate.", "A shell's centre is the mean energy of the middle 80% of its filled states, over all its element's atoms, and its marks are the means around their 10% and 90% points. Its count includes its share of the bonds, so a formally empty shell has one too.", "What a shell has below the lowest energy that is counted, as in the 2s bands of N, O and F, is left out, so its count can be short.", "Energies are from the valence-band top, and states are counted down to −12 eV, or −17 for Rb 4p. A shell may have gaps between its marks, so its centre is a mean and needn't be a level. Weight in a distant band can pull a mark far out, and the centre too.", "The shares of the highest filled and the lowest empty state are means over any states that are degenerate with them. Those within 0.3 eV can differ, since a flatter band nearby can outweigh that state.", "The rest of the states lies in shells that aren't named, such as most elements' outer s, or in no orbital, as between the atoms. Most metals' empty p shells aren't projected on, so their neighbours' counts and shares take in part of that weight.", "The empty d shell of Ca is projected on for the shares, and not for the counts.", "The d shell of Ca is wide enough to take in part of the neighbours' states, so its weight in the filled states can be too high.", "These states are calculated without spin–orbit coupling, which would split Rb 4p and Re 5d.", "The remaining notes are on the crystal's structure and ground state.", "The gap in r²SCAN is typically 20 to 30% too narrow, by our tests."], "values": {"filled_shells": {"Rb 4p": {"electrons_per_atom": 6.0, "centre_eV": -10.32, "lower_mark_eV": -10.4, "upper_mark_eV": -10.2}, "Re 5d": {"electrons_per_atom": 4.3, "centre_eV": -3.77, "lower_mark_eV": -4.1, "upper_mark_eV": -3.5}, "N 2p": {"electrons_per_atom": 4.4, "centre_eV": -1.77, "lower_mark_eV": -3.9, "upper_mark_eV": -0.2}}, "shares_within_0.3_eV_of_the_valence_band_top_percent": {"N 2p": 91, "Ca 3d": 5, "the rest": 4}, "shares_within_0.3_eV_of_the_conduction_band_bottom_percent": {"Re 5d": 37, "N 2p": 23, "Ca 3d": 23, "the rest": 17}, "shares_of_the_highest_filled_state_percent": {"N 2p": 92, "Ca 3d": 4, "the rest": 4}, "shares_of_the_lowest_empty_state_percent": {"Re 5d": 39, "N 2p": 23, "Ca 3d": 19, "the rest": 19}}, "structure": {"cell": {"a": 8.399, "b": 5.857, "c": 5.873}, "sites": [["Rb", "2a", 0, 0.2059, 0], ["Ca", "4b", 0.247, 0.3044, 0.4943], ["Re", "2a", 0, 0.7949, 0.4787], ["N", "2a", 0, 0.1038, 0.5067], ["N", "2a", 0, 0.7289, 0.1764], ["N", "4b", 0.1784, 0.6761, 0.609]], "relaxed_in": "r²SCAN", "starting_structure": "a calculated one from the Alexandria database"}, "ground_state": {"method": "r²SCAN", "program": "our DFT code", "energy_above_hull_meV_per_atom": 0, "magnetic_order": "none"}, "notes_on_the_results": {"notes": ["The highest energy at which Rb 4p holds most of the states is −10.12 eV, and the next band begins 5.95 eV above that."]}, "run_times": {"this_property": ["Our DFT code, r²SCAN single point with density of states, 2 runs (16 atoms, 75 k-points, 700-point k-mesh for the density of states): 75 to 93 s each on 16 vCPUs (Intel Xeon).", "Of these, the runs added for the analysis of the shells (methods run: r²SCAN) used 20 vCPU-minutes.", "Of these, the runs added for the analysis of the band edges (methods run: r²SCAN) used 25 vCPU-minutes.", "A calculation may also rest on runs that weren't added for it."]}}